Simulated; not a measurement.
{"step": "SiI3N(C(CH3)(NCH(CH3)2))(CH(CH3)2)* → SiI2N(C(CH3)(NCH(CH3)2))(CH(CH3)2)* + I*", "face": "δ-Ni₂Si(100)", "about": "Part of a network of reactions for the thermal atomic layer deposition of Ni2Si on itself. The slab was cut from the crystal at rev-vdW-DF2's lattice (a = 5.016, b = 3.715, c = 7.040 Å), and is 6.9 Å thick, with its lowest 44% of atoms held and Ni outermost. In rev-vdW-DF2 it had the lowest surface energy, by only 1 to 3%, of 57 endings of 9 low-index faces that aren't polar, each in its smallest cell, at chemical potentials midway between those of the film's equilibria with its two neighbouring solids. In rev-vdW-DF2's tests of this slab with Cl, CO and an adatom, a finer k-mesh than the energies' moved an energy of adsorption by up to 0.007 eV (0.5%), a wider cell (where the site was the same) by 0.009 eV (0.7%), and more held layers by 0.07 eV (5.0%), where the percentages are of those energies' mean size. The film is taken to be this form of the crystal, though it may grow in another, or be amorphous.", "method": "Plane-wave PAW DFT in our DFT code. rev-vdW-DF2 made the structures and vibrations, from starts that learned potentials proposed, and r²SCAN+rVV10, optB88-vdW and RPBE are single points on those structures. optB88-vdW is close kin to rev-vdW-DF2, so their agreement shows little, and RPBE has no dispersion, so it binds large fragments too weakly. A star marks what is adsorbed. Each fragment is alone in its cell on a clean face, where a film that grows is crowded and rough. Energies are electronic, with no zero-point energy unless they say so. The slab is Ni72Si36, with its lowest 48 atoms held, in a cell of 1.57 nm² by 25 Å, with a dipole correction. Its k-mesh is 2×2 shifted for structures and 2×2 shifted for energies, which are extrapolated from a Gaussian smearing of 0.2 eV. Each energy had a search for lower electronic states. rev-vdW-DF2's also tested for a magnet, and the other methods have spin only where it found one. Wavenumbers are with the slab held still, so by the reduced mass the stretch of a bond to one of its atoms is too low, by up to about half where that atom is much the lighter. Reactants and products are each at their lowest found, and apart, from runs that aren't among those timed here. For a metal complex that any cycle doses, a whole silane, H2, O2, O3 and N2O, that is only among the forms in which it lands from the gas. Free molecules and solids were relaxed in rev-vdW-DF2 too, in cells and meshes of their own, and each method has one cutoff for them and the slab. Atoms count as bonded within 1.22 times the sum of their covalent radii plus 0.1 Å, and hollows of different stacking aren't told apart.", "search": "The learned potential PET-MAD began 18 scans and 40 guesses with the bonds half made, and refined the lowest, which it also tried at 24 other places. Another learned potential climbed from 32 copies of the lowest tops. DFT tried 2 of the lowest paths, and a lower one may exist. Moves between sites and conformers are taken to be faster than the step. One calculator jumped between all these structures, which is the likely cause of any warning on its trajectory's energy.", "known_errors": ["Against 15 barriers of small molecules on Ru, Rh, Ir and NiAl, derived from measurements (three are those of functionals that match molecular beams, one of them RPBE), the mean absolute error was 0.41 eV (46% of the mean size) in rev-vdW-DF2, 0.50 (55%) in r²SCAN+rVV10, 0.35 (39%) in optB88-vdW and 0.16 (18%) in RPBE. On average rev-vdW-DF2 put the 7 from the gas 0.56 eV (77%) too low, the 5 splittings on the surface 0.29 eV (31%) too low and the 3 recombinations 0.28 eV (22%) too high. In rev-vdW-DF2, 29 differences between them of over 0.2 eV (0.87 on average) were 58% off, and 86% had the right sign. So rev-vdW-DF2 missed our pass mark (0.2 eV and 25%, with differences under 50% off and 85% right in sign). RPBE met it. Trends between faces are barely tested. No measured case had a halogen, a precursor or a large ligand, or was on Mo or a silicide.", "A random 162 steps were searched again on PET-MAD alone, about three times as hard and from another seed. In rev-vdW-DF2 its top was over 0.1 eV lower (about 14% of a typical barrier) in 24, and that much higher in 11. Only 10 of the lower ones were converged saddles that lead to the products, and those were at most 0.5 eV lower.", "As a test of the program alone, VASP made r²SCAN+rVV10 single points on the same structures for 1099 steps of smaller fragments without spin. Its barriers differed from our DFT code's by a mean 0.004 eV (0.6% of their mean size), and by at most 0.03."], "outcome": "The top is a saddle that was converged on DFT's forces, with a negative curvature along its mode. DFT relaxations from its two sides gave the structures before and after it. Those could stop at 0.05 eV/Å, so either may be a shelf and no true minimum.", "top_above_the_reactants_eV": {"rev-vdW-DF2": 0.08, "r²SCAN+rVV10": 0.15, "optB88-vdW": 0.09, "RPBE": 0.12, "range": "0.07 eV, 64% of their mean size (0.07 eV without RPBE)"}, "top_above_the_free_molecule_eV": {"rev-vdW-DF2": -1.86, "r²SCAN+rVV10": -2.06, "optB88-vdW": -1.99, "RPBE": 0.7, "range": "2.76 eV, 167% of their mean size (0.20 eV without RPBE)", "signs": "differ, but only by RPBE's"}, "reaction_energy_eV": {"rev-vdW-DF2": -2.04, "r²SCAN+rVV10": -2.14, "optB88-vdW": -1.95, "RPBE": -1.9, "range": "0.24 eV, 12% of their mean size (0.19 eV without RPBE)", "signs": "agree"}, "rates": {"about": "By transition-state theory, at kT/h over the highest in free energy of the top and the two sides, with no tunnelling, diffusion or count of equivalent paths. Where two fragments meet, a constant is per site, and is to be multiplied by both coverages. The adsorbate's atoms vibrate harmonically on a rigid slab, with imaginary modes and those under 50 cm⁻¹ raised to that, which understates the entropy of what is loosely bound.", "°C": [200, 300, 400], "forward": {"rev-vdW-DF2_zero_point_change_to_the_top_eV": -0.02, "rev-vdW-DF2_prefactor_over_the_top_at_300_°C_per_s": "3.7e+12", "log10_rate_constant_per_s": {"rev-vdW-DF2": [11.9, 12.0, 12.1], "r²SCAN+rVV10": [11.2, 11.4, 11.6], "optB88-vdW": [11.7, 11.9, 12.0], "RPBE": [11.5, 11.7, 11.8], "range": [0.7, 0.6, 0.5], "range_without_RPBE": [0.7, 0.6, 0.5]}}, "backward": {"rev-vdW-DF2_zero_point_change_to_the_top_eV": 0.0, "rev-vdW-DF2_prefactor_over_the_top_at_300_°C_per_s": "7.5e+11", "log10_rate_constant_per_s": {"rev-vdW-DF2": [-10.7, -6.7, -4.0], "r²SCAN+rVV10": [-12.5, -8.3, -5.3], "optB88-vdW": [-9.8, -6.1, -3.4], "RPBE": [-9.7, -5.9, -3.3], "range": [2.8, 2.4, 2.0], "range_without_RPBE": [2.7, 2.2, 1.9]}}, "from_the_gas": {"about": "Of an ideal gas that is trapped at every collision, and then either leaves or takes this step, on 15 sites a nm².", "collisions_per_site_and_s_at_10_Pa": [3400.0, 3100.0, 2900.0], "log10_chance_per_collision": {"rev-vdW-DF2": [0.0, 0.0, 0.0], "r²SCAN+rVV10": [0.0, 0.0, 0.0], "optB88-vdW": [0.0, 0.0, 0.0], "RPBE": [-15.1, -13.8, -12.8], "range": [15.1, 13.8, 12.8], "range_without_RPBE": [0.0, 0.0, 0.0]}}}, "in_rev-vdW-DF2": {"apart": {"SiI3N(C(CH3)(NCH(CH3)2))(CH(CH3)2)*": "N to 1 Ni; I to 1 Ni (×2)", "SiI2N(C(CH3)(NCH(CH3)2))(CH(CH3)2)*": "N to 1 Ni; Si to 1 Ni and 1 Si; I to 1 Ni (×2)", "I*": "I to 2 Ni"}, "along_the_path": {"before": {"eV_against_the_top_on_the_structures_mesh": -0.06, "parting_Si28–I29_Å": 2.55, "bonded": "N to 1 Ni; I to 1 Ni (×2)"}, "top": {"eV_against_the_top_on_the_structures_mesh": 0.0, "parting_Si28–I29_Å": 2.77, "bonded": "N to 1 Ni; I to 2 Ni; I to 1 Ni"}, "after": {"eV_against_the_top_on_the_structures_mesh": -1.84, "parting_Si28–I29_Å": 3.94, "bonded": "N to 1 Ni; Si to 2 Ni and 1 Si; I to 2 Ni (×2)"}}, "at_the_top": {"bonds_to_the_slab_Å": {"N6–Ni(s)": [2.01], "I29–Ni(s)": [2.52, 2.93], "I30–Ni(s)": [2.51]}, "own_bonds_Å": {"C1–C5": 1.51, "C5–N6": 1.31, "N6–C7": 1.5, "C7–C9": 1.52, "C7–C13": 1.53, "C5–N17": 1.42, "N17–C18": 1.52, "C18–C20": 1.52, "C18–C24": 1.53, "N17–Si28": 1.76, "Si28–I29": 2.77, "Si28–I30": 2.58, "Si28–I31": 2.55}, "bader_charge_e": -0.15, "bader_charges_e": {"C1": 0.01, "C5": 0.94, "N6": -1.06, "C7": 0.31, "C9": 0.01, "C13": 0.01, "N17": -1.42, "C18": 0.28, "C20": 0.0, "C24": 0.01, "Si28": 1.47, "I29": -0.17, "I30": -0.27, "I31": -0.42}, "work_function_eV": {"clean": 4.96, "with_it": 4.24}, "d_band_centre_of_the_bonded_atoms_when_clean_eV": -1.42, "largest_move_of_a_slab_atom_Å": 0.23, "wavenumbers_cm-1": "45i 23 25 33 38 45 57 63 71 96 103 109 115 130 132 138 153 171 194 202 219 235 256 273 281 284 302 318 326 367 386 429 453 484 499 541 579 673 793 826 872 892 896 907 925 926 948 1003 1006 1079 1097 1111 1120 1138 1149 1195 1290 1293 1313 1326 1344 1351 1356 1362 1371 1393 1410 1414 1419 1427 1430 1438 1442 1445 1445 1494 2714 2791 2929 2930 2942 2943 2960 2973 2995 2997 3005 3008 3010 3014 3020 3021 3072", "structure_Å": "C1 0.00 0.00 4.51; H2 -0.56 0.93 4.66; H3 -0.59 -0.84 4.90; H4 0.92 0.04 5.12; C5 0.33 -0.25 3.05; N6 0.76 0.68 2.24; C7 1.10 1.98 2.93; H8 1.31 1.74 3.98; C9 2.38 2.60 2.40; H10 2.68 3.43 3.07; H11 2.23 3.06 1.40; H12 3.20 1.88 2.34; C13 -0.07 2.96 2.89; H14 0.15 3.82 3.55; H15 -1.01 2.50 3.23; H16 -0.24 3.35 1.88; N17 0.17 -1.59 2.62; C18 -1.25 -2.12 2.53; H19 -1.27 -2.69 1.57; C20 -2.25 -0.98 2.42; H21 -3.21 -1.39 2.07; H22 -1.93 -0.22 1.69; H23 -2.43 -0.49 3.39; C24 -1.66 -3.10 3.64; H25 -1.73 -2.61 4.62; H26 -2.66 -3.49 3.39; H27 -0.99 -3.96 3.72; Si28 1.47 -2.72 3.01; I29 1.19 -5.28 2.02; I30 3.71 -1.51 2.56; I31 1.73 -3.15 5.51; Ni(s) 0.79 0.65 0.23; Ni(s) 1.52 -5.08 -0.48; Ni(s) 0.18 -7.21 0.05; Ni(s) 3.90 -1.31 0.07"}}, "notes": ["SiI3N(C(CH3)(NCH(CH3)2))(CH(CH3)2)* is taken as it lands from the gas, with no full bond from its Si to the slab. A form with one may be much lower, and may be the one in which it lands on another face.", "Whatever has over nine atoms other than H is in a wider cell than the rest. Each energy is taken against its own cell's clean slab.", "Past the top further bonds part, to give SiIN(C(CH3)(NCH(CH3)2))(CH(CH3)2)* + 2 I*, so the path doesn't end at the equation's products, and any backward rate follows only from detailed balance.", "In RPBE the reactant lies above the free molecule at this structure, so that method's rates here mean little."], "run_times": ["a search for a fragment's poses with the learned potential PET-MAD (139 atoms): 1,477 s on 16 vCPUs (AMD EPYC).", "a search for a step's saddles with the learned potential PET-MAD (139 atoms): 2,832 s on 16 vCPUs (Intel Xeon).", "rev-vdW-DF2 search for a saddle and its ends in our DFT code, with the learned potential PET-MAD choosing the steps (139 atoms): 4,793 s on 16 vCPUs (Intel Xeon).", "rev-vdW-DF2 relaxation of a slab in our DFT code (108 atoms): 70 s on 16 vCPUs (AMD EPYC).", "rev-vdW-DF2 single point on a slab in our DFT code, with a search for lower electronic states, 3 runs (108 to 139 atoms): 65 to 875 s each on 16 vCPUs (AMD EPYC, Intel Xeon).", "r²SCAN+rVV10 single point on a slab in our DFT code, with a search for lower electronic states, 2 runs (108 to 139 atoms): 272 to 855 s each on 16 vCPUs (AMD EPYC, Intel Xeon).", "optB88-vdW single point on a slab in our DFT code, with a search for lower electronic states, 2 runs (108 to 139 atoms): 76 to 204 s each on 16 vCPUs (AMD EPYC, Intel Xeon).", "RPBE single point on a slab in our DFT code, with a search for lower electronic states, 2 runs (108 to 139 atoms): 62 to 70 s each on 16 vCPUs (AMD EPYC, Intel Xeon).", "searches for saddles and their ends with a learned potential, and not DFT (139 atoms): 40 s on one shared H100.", "rev-vdW-DF2 force constants of an adsorbate by finite differences in our DFT code, 6 runs (139 atoms): 834 to 2,748 s each on 16 vCPUs (AMD EPYC, Intel Xeon)."]}